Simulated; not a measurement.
{"formula": "Si(NH3)2F4", "space_group": "P2_1/c", "property": "effective masses", "method": {"name": "r²SCAN+rVV10 without spin–orbit coupling or phonons, as the bare bands' conductivity masses, averaged over each edge's carriers at 300 K", "program": "The DFT code and BoltzTraP2 26.3.1"}, "notes": ["A carrier's mass is the harmonic mean over directions.", "The distance to the next band is the least at one k-point, among the states within 0.1 eV of the edge.", "The remaining notes are on the crystal's structure and ground state.", "In a crystal of molecules, the gap in r²SCAN+rVV10 was typically 35 to 45% narrower than by G₀W₀ in our tests."], "caution": "Some of these results are doubtful; see the notes after them.", "structure": {"cell": {"a": 4.963, "b": 7.276, "c": 6.227, "beta": 97.62}, "sites": [["Si", "2a", 0, 0, 0], ["N", "4e", 0.2415, 0.0401, 0.2579], ["H", "4e", 0.2071, 0.5577, 0.8688], ["H", "4e", 0.2175, 0.1673, 0.3216], ["H", "4e", 0.4382, 0.0265, 0.2281], ["F", "4e", 0.1152, 0.7173, 0.4976], ["F", "4e", 0.2422, 0.0691, 0.8502]], "relaxed_in": "r²SCAN+rVV10", "starting_structure": "a calculated one from the Materials Project"}, "values": {"electron_mass_mₑ": 0.57, "electron_masses_by_direction_mₑ": {"at 5° from [101]": 0.54, "at 18° from [10−1]": 0.58, "along b": 0.59}, "electron_density_of_states_mass_mₑ": 0.56, "effective_density_of_conduction_states_at_300_K_per_cm3": 1.1e+19, "conduction_bottom_at": "Γ", "distance_to_the_next_conduction_band_eV": 2.28, "hole_mass_mₑ": 3.7, "hole_masses_by_direction_mₑ": {"at 3° from [101]": 1.7, "along b": 7.5, "at 16° from [10−1]": 12}, "hole_density_of_states_mass_mₑ": 4.6, "effective_density_of_valence_states_at_300_K_per_cm3": 2.5e+20, "valence_top_at": "Γ", "distance_to_the_next_valence_band_eV": 0.01}, "ground_state": {"method": "r²SCAN+rVV10", "program": "dft", "energy_above_hull_meV_per_atom": 0, "magnetic_order": "none"}, "notes_on_the_results": {"on_the_method": {"known_error": "We have no test on crystals of molecules or on bands as narrow as its holes', whose masses depend strongly on the functional, and whose real carriers often hop as small polarons."}}, "run_times": {"this_property": ["r²SCAN+rVV10 single point with band energies, 5 runs (26 atoms, 40 k-points): from 7 s (bands at 141 k-points) to 21 s (bands at 78 k-points) on 16 vCPUs, summing to 63 s.", "BoltzTraP2, band interpolation and Boltzmann transport (26 atoms, 5 bands, 458 irreducible k-points): 6 s on 4 vCPUs (AMD EPYC).", "Together these used 17 vCPU-minutes."]}}